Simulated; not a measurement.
{"formula": "K2CuCl3F", "space_group": "Amm2", "property": "effective masses", "method": {"name": "r²SCAN+rVV10 without spin–orbit coupling or phonons, as the bare bands' conductivity masses, averaged over each edge's carriers at 300 K", "program": "The DFT code and BoltzTraP2 26.3.1"}, "notes": ["A carrier's mass is the harmonic mean over directions.", "The distance to the next band is the least at one k-point, among the states within 0.1 eV of the edge.", "The moments are held in their order, which a real crystal may have lost at 300 K. Another order, even of nearly the same energy, can halve or double a heavy mass.", "Values are capped at 50 mₑ. A heavier mass is only rough, and the interpolation's noise can make it far too light.", "The remaining notes are on the crystal's structure and ground state.", "Without a U, the gap in r²SCAN+rVV10 of a compound with moments on an open d shell can be several times too narrow.", "r²SCAN+rVV10 can choose the wrong magnetic order, or give one to a crystal that really has none."], "caution": "Some of these results are doubtful; see the notes after them.", "values": {"electron_mass_mₑ": 6.6, "electron_masses_by_direction_mₑ": {"along b": 2.7, "along c": 12, "along a": "over 50"}, "electron_density_of_states_mass_mₑ": 11, "effective_density_of_conduction_states_at_300_K_per_cm3": 8.8e+20, "distance_to_the_next_conduction_band_of_its_spin_eV": 2.76, "hole_mass_mₑ": 3.4, "hole_masses_by_direction_mₑ": {"along b": 1.5, "along c": 4.8, "along a": "over 50"}, "hole_density_of_states_mass_mₑ": 8.1, "effective_density_of_valence_states_at_300_K_per_cm3": 5.8e+20, "distance_to_the_next_valence_band_of_its_spin_eV": 0.56}, "structure": {"cell": {"a": 3.803, "b": 8.826, "c": 10.217}, "sites": [["K", "4d", 0, 0.2169, 0], ["Cu", "2b", 0.5, 0, 0.2523], ["Cl", "2b", 0.5, 0, 0.4704], ["Cl", "4e", 0.5, 0.2556, 0.2476], ["F", "2b", 0.5, 0, 0.0644]], "relaxed_in": "r²SCAN+rVV10", "starting_structure": "a calculated one, made by putting other elements into a structure from the Materials Project or the Crystallography Open Database and relaxing it with the learned potential PET-OMat"}, "ground_state": {"method": "r²SCAN+rVV10", "program": "dft", "energy_above_hull_meV_per_atom": 52, "magnetic_order": "antiferromagnetic"}, "notes_on_the_results": {"notes": ["Electrons: 2.68 mₑ along b, 12.5 along c and 3600 along a, with a harmonic mean of 6.61. Their density-of-states mass, with all bands and valleys, is 10.7 mₑ. At the edge's own wavevector, the next band of its spin lies 3.66 eV higher. Among the states within 0.1 eV of the edge, that vertical distance falls to about 2.76 eV.", "Holes: 1.50 mₑ along b, 4.79 along c and 3700 along a, with a harmonic mean of 3.43. Their density-of-states mass, with all bands and valleys, is 8.14 mₑ. At the edge's own wavevector, the next band of its spin lies 0.68 eV lower. Among the states within 0.1 eV of the edge, that vertical distance falls to about 0.56 eV.", "The gap of these bands, 1.37 eV, is well under HSE06's, 3.14, but HSE06 can overstate the gaps of such compounds, so either may be the nearer.", "The magnetic cell is twice as large as the crystal's primitive cell. That folds the bands, so the next band can be the same one, brought from another wavevector."], "on_the_method": {"known_error": "We have no test on magnets or on bands as narrow as its electrons' and holes', whose masses depend strongly on the functional, and whose real carriers often hop as small polarons."}}, "run_times": {"this_property": ["r²SCAN+rVV10 single point with band energies, 6 runs (14 atoms, 5×5×5 k-mesh, spin-polarised): from 23 s (bands at 33 k-points) to 87 s (bands at 320 k-points) on 16 vCPUs (Intel Xeon), summing to 5.2 min.", "BoltzTraP2, band interpolation and Boltzmann transport (14 atoms, 4 bands, 454 irreducible k-points): 3 s on 4 vCPUs (AMD EPYC).", "Together these used 84 vCPU-minutes."]}}